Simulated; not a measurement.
{"formula": "BiCdO2F", "space_group": "P2_1/m", "property": "effective masses", "method": {"name": "r²SCAN+rVV10 without spin–orbit coupling or phonons, as the bare bands' conductivity masses, averaged over each edge's carriers at 300 K", "program": "The DFT code and BoltzTraP2 26.3.1", "known_error": "In our tests against HSE06 with spin–orbit coupling, r²SCAN's mean masses were 8% off for the electrons of 12 semiconductors and 13% off for the holes of nine, which were mostly too light."}, "notes": ["The layers lie in the bc plane.", "By the lengths of its bonds it only just counts as layered, so the mass within its layers needn't be that of separate sheets.", "A carrier's mass is the harmonic mean over directions.", "The distance to the next band is the least at one k-point, among the states within 0.1 eV of the edge.", "Spin–orbit coupling on its heavy atoms can change the masses markedly.", "Coordinates of k are in the reciprocal axes of the conventional cell.", "The remaining notes are on the crystal's structure and ground state.", "Without spin–orbit coupling, a wide gap in r²SCAN+rVV10 of an oxide of Bi is typically within about 10% of the measured edge of absorption."], "structure": {"cell": {"a": 5.153, "b": 4.095, "c": 7.531, "beta": 94.25}, "sites": [["Bi", "2e", 0.2182, 0.25, 0.3783], ["Cd", "2e", 0.1846, 0.25, 0.8962], ["O", "2e", 0.9597, 0.25, 0.597], ["O", "2e", 0.9706, 0.25, 0.1484], ["F", "2e", 0.5851, 0.25, 0.8347]], "relaxed_in": "r²SCAN+rVV10", "starting_structure": "a calculated one from the Open Quantum Materials Database"}, "values": {"electron_mass_mₑ": 0.92, "electron_masses_by_direction_mₑ": {"at 8° from a": 0.66, "along b": 1.0, "at 8° from the normal to the ab plane": 1.3}, "electron_mass_within_layers_mₑ": 1.1, "electron_density_of_states_mass_mₑ": 1.5, "effective_density_of_conduction_states_at_300_K_per_cm3": 4.5e+19, "conduction_bottom_at": "near k = (0.1, 0, −0.29)", "distance_to_the_next_conduction_band_eV": 1.2, "hole_mass_mₑ": 1.7, "hole_masses_by_direction_mₑ": {"along b": 1.1, "at 8° from [101]": 1.9, "at 24° from a": 3.0}, "hole_mass_within_layers_mₑ": 1.4, "hole_density_of_states_mass_mₑ": 1.9, "effective_density_of_valence_states_at_300_K_per_cm3": 6.8e+19, "valence_top_at": "Γ", "distance_to_the_next_valence_band_eV": 0.0}, "ground_state": {"method": "r²SCAN+rVV10", "program": "dft", "energy_above_hull_meV_per_atom": 46, "magnetic_order": "none"}, "run_times": {"this_property": ["r²SCAN+rVV10 single point with band energies, 5 runs (10 atoms, 60 k-points): from 6 s (bands at 102 k-points) to 11 s (bands at 273 k-points) on 16 vCPUs (Intel Xeon), summing to 40 s.", "r²SCAN+rVV10 single point with band energies (10 atoms, 60 k-points, bands at 1 k-point): 10 s on 4 vCPUs (Intel Xeon).", "BoltzTraP2, band interpolation and Boltzmann transport (10 atoms, 3 bands, 595 irreducible k-points): 6 s on 4 vCPUs (Intel Xeon).", "Together these used 12 vCPU-minutes."]}}